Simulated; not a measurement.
{"title": "AsH₂* + H* → AsH* + H₂(g), at two bonded surface atoms (Ga–AsH₂ and P–H) on GaP(110)", "sort": "elimination from an adsorbed fragment", "process": "epitaxy on GaP from the vapour, or its doping, pretreatment or contamination", "equation": "AsH₂* + H* → AsH* + H₂(g)", "surface": "GaP(110): unreconstructed, and the face of cleavage rather than the usual one of growth. It is clean but for the reacting site. The site is two bonded surface atoms (Ga and P), of which the first bears AsH₂ and the second H. In the equation, * marks a group on the surface.", "series": [{"series": "elimination from an adsorbed fragment, as the crystal changes (reaction: AsH₂* + H* → AsH* + H₂(g); face: (110); cover of the other sites: none; site: two bonded surface atoms)", "what_changes": "the crystal", "here": "GaP, at two bonded surface atoms (Ga–AsH₂ and P–H)"}, {"series": "elimination from an adsorbed fragment, as the reaction changes (crystal: GaP; face: (110); cover of the other sites: none; site: two bonded surface atoms)", "what_changes": "the reaction", "here": "AsH₂* + H* → AsH* + H₂(g), at two bonded surface atoms (Ga–AsH₂ and P–H)"}], "method": {"slab": "The slab has 5 atomic layers, and was built at the bulk's r²SCAN+rVV10 lattice constants. Its lowest layer is held, as is the underside's ending of H. The top's reconstruction and cover were chosen, and weren't tested against others. For this record DFT relaxed all but the 24 held atoms of the slab's 76 (Ga₃₀AsP₃₀H₁₅), in a periodic cell of 11.53 by 10.87 Å at 90° (1.25 nm²) that is 25 Å high. Any DFT that went into making the slab beforehand, as for its lattice constants, was done in our DFT code, another plane-wave PAW code.", "dft": "Plane-wave PAW DFT in VASP 6.6.1, with a cutoff of 500 eV, a 2×2 mesh of k-points shifted from Γ by 0.5 and 0.5 of a step, Gaussian smearing of 0.02 eV and a dipole correction. Each gas is one molecule in a box, at the same cutoff. The PAW datasets are VASP's As_d, Ga_d, H_GW and P_h, whose projectors are applied in real space on slabs. Structures were converged on r²SCAN+rVV10's own forces, to 0.03 eV/Å unless a doubt says otherwise, by our optimiser, in which a learned potential only chooses the next point. Each energy is then a single point from a fresh start, with its total moment held at a whole number. Where a closed shell on a slab had orbitals that polarise easily, or a narrow gap, a start with opposed moments was tried too, and a triplet if that won, if the gap was narrow or, in r²SCAN+rVV10, if one atom had filled and empty levels close together. A molecule with a small gap was tried at other total moments. Other methods began from r²SCAN+rVV10's moments, and on a slab kept an open shell's total. The lowest state is given, and that search can miss a lower one. The values in HSE06-D3(BJ), rev-vdW-DF2 and RPBE are such single points on r²SCAN+rVV10's structures, and not those methods' own minima or saddles. RPBE has no dispersion term, so can put a state that dispersion binds, as it does a large adsorbed molecule, far too high. Short launches in RPBE start each run, seed its spins, and print the charges of r²SCAN+rVV10's orbitals, which they then hold still. Their energies and forces, of which VASP can warn, aren't used.", "search": "Paths were searched with the potential PET-MAD (PET-MAD-S 1.6, learned from r²SCAN without spin), with D3(BJ) added. From 4 choices of reacting atoms it relaxed 96 poses with the bonds half made, tried to climb from 4 of them to saddles, and drove the bonds from 10 other starts, and found 6 paths, repeats included. The choices were of these sorts: the group's H leaves with the other site's H; the group's H leaves with the other site's H, and its As atom bonds to that site. 3 of the lowest paths were then tried in DFT. The record gives one that runs downhill from the gas if there is one, and otherwise the lowest, preferring those without side reactions. Each saddle has a negative curvature in DFT, and was followed down on both sides. A lower path, or another reaction altogether, may exist.", "zero_point_terms": "They are harmonic, from the vibrations of 8 atoms at and around the reacting bonds, with all the others held. Each is for r²SCAN+rVV10's own states, and needn't suit a method whose value is between others. DFT's are from central differences of 0.03 Å, which soften the turning of an X–H, so that a free H₂'s or HF's reads up to about 200i cm⁻¹. "}, "known_errors": ["This sort of step hasn't been checked against measurements. Where 17 of our saddles' energies from the gas were set against experiments, mostly for small molecules on silicon and metals, r²SCAN+rVV10 was off by 0.38 eV on average (70% of their mean size), and too low in 16. On the same structures the error was 0.30 eV (55%) in rev-vdW-DF2, 0.28 eV (51%) in RPBE. These checks, and any counts of repeated searches, are from calculations in our DFT code, another code. On our DFT code's structures for 81 cases, VASP's barriers and energies differed from that code's by a mean 0.016 eV in r²SCAN+rVV10 (1.4% of their mean size), by 0.009 eV or less in HSE06-D3(BJ) and RPBE (under 1%), and by 0.031 eV in rev-vdW-DF2 (3%). In the 38 quickest of 64 cases that were repeated whole, r²SCAN+rVV10's values differed by a median 0.013 eV (1%). But three of those searches ended with another path or site, and had values up to fourfold, or 1.5 eV, apart.", "In 94 random steps of this kind, a second search with two to four times the tries found a path more than 0.1 eV lower, or one with no barrier, in 6, where barriers averaged 1.0 eV. Six slower ones hadn't ended, and neither search can find a mechanism that wasn't among its routes.", "In our DFT code, a finer k-mesh moved barriers and reaction energies by under 0.01 eV on average (under 1%), and by 0.17 eV at most.", "Energies are electronic ones, extrapolated to no smearing, with no zero-point, thermal or entropy terms and no spin–orbit coupling. They hold for this slab and coverage, and the slab's size wasn't varied for this case."], "doubts": ["Some of these results are doubtful; see the notes after them."], "reacting_bonds": {"site_and_mechanism": "the group's H leaves with the other site's H", "bonds_to_form": ["H75–H73"], "bonds_to_break": ["As74–H75", "P2–H73"]}, "outcome": "One saddle was found on the path.", "values": [{"quantity": "barrier", "definition": "The energy of the saddle less that of the surface before the step.", "eV": {"r²SCAN+rVV10": 1.86, "HSE06-D3(BJ)": 1.99, "rev-vdW-DF2": 1.66, "RPBE": 1.76}, "agreement": "The slab's 3 methods with dispersion span 0.33 eV, or 18% of r²SCAN+rVV10's value.", "zero_point_term_to_add_eV": {"r²SCAN+rVV10": -0.11}}, {"quantity": "reverse barrier", "definition": "The energy of the saddle less that of the path's end.", "eV": {"r²SCAN+rVV10": 1.14, "HSE06-D3(BJ)": 1.22, "rev-vdW-DF2": 1.12, "RPBE": 1.21}, "agreement": "The slab's 3 methods with dispersion span 0.10 eV, or 9% of r²SCAN+rVV10's value.", "zero_point_term_to_add_eV": {"r²SCAN+rVV10": 0.02}}, {"quantity": "reaction energy", "definition": "The energy of the products apart less that of the surface before the step. It's negative where the step releases energy. The surface after was relaxed from this path's end, and may not be in its lowest form.", "eV": {"r²SCAN+rVV10": 0.77, "HSE06-D3(BJ)": 0.84, "rev-vdW-DF2": 0.58, "RPBE": 0.51}, "agreement": "The slab's 3 methods with dispersion agree on the sign, and span 0.26 eV, or 34% of r²SCAN+rVV10's value. RPBE, without dispersion, has the same sign as r²SCAN+rVV10.", "zero_point_term_to_add_eV": {"r²SCAN+rVV10": -0.16}}, {"quantity": "reaction energy before anything leaves", "definition": "The energy of the path's end less that of the surface before the step.", "eV": {"r²SCAN+rVV10": 0.72, "HSE06-D3(BJ)": 0.77, "rev-vdW-DF2": 0.54, "RPBE": 0.56}, "agreement": "The slab's 3 methods with dispersion agree on the sign, and span 0.23 eV, or 32% of r²SCAN+rVV10's value. RPBE, without dispersion, has the same sign as r²SCAN+rVV10.", "zero_point_term_to_add_eV": {"r²SCAN+rVV10": -0.13}}, {"quantity": "desorption energy of what leaves", "definition": "The energy of the products apart less that of the path's end. It includes the surface's relaxation afterwards, and no barrier to it was searched for.", "eV": {"r²SCAN+rVV10": 0.05, "HSE06-D3(BJ)": 0.07, "rev-vdW-DF2": 0.04, "RPBE": -0.04}, "agreement": "The slab's 3 methods with dispersion agree on the sign, and span 0.03 eV. RPBE, without dispersion, has the opposite sign to r²SCAN+rVV10.", "zero_point_term_to_add_eV": {"r²SCAN+rVV10": -0.03}}], "rate_constants": {"about": "log₁₀ of rates in s⁻¹ over one saddle at one site, by harmonic transition-state theory. Each takes its method's energies, and r²SCAN+rVV10's quantum vibrations of the atoms that the zero-point terms cover, with those under 50 cm⁻¹ raised to that. The spread is that of the methods with dispersion. It isn't the whole error, since tunnelling, other paths, anharmonic motion and the other atoms' entropy are left out. None is given where a barrier is too low for the theory, or from a molecule that the method binds by under 3kT. They haven't been checked against measurements, and aren't rates of growth or etching.", "tables": [{"of": "From the surface before the step over the saddle.", "rates": [{"celsius": 400, "log10_per_second": {"r²SCAN+rVV10": -0.9, "HSE06-D3(BJ)": -1.9, "rev-vdW-DF2": 0.6, "RPBE": -0.2}, "spread_in_decades": 2.5}, {"celsius": 550, "log10_per_second": {"r²SCAN+rVV10": 1.6, "HSE06-D3(BJ)": 0.8, "rev-vdW-DF2": 2.8, "RPBE": 2.1}, "spread_in_decades": 2.0}, {"celsius": 700, "log10_per_second": {"r²SCAN+rVV10": 3.2, "HSE06-D3(BJ)": 2.6, "rev-vdW-DF2": 4.3, "RPBE": 3.7}, "spread_in_decades": 1.7}]}]}, "notes": ["A separate search over sites and conformers found no product of this equation alone that lies more than 0.05 eV below this path's.", "HSE06-D3(BJ)'s exact exchange is on VASP's coarser grid (PRECFOCK = Fast). "], "states": {"about": "All of these are r²SCAN+rVV10's, unless a key names another method. An atom's number is its place in the cell, and a bonded neighbour is any atom within about 1.3 times the sum of the covalent radii, which at a saddle can be a mere contact. Energies count from the surface before the step, with any arriving gas far away. An imaginary wavenumber is from DFT's curvature along a direction that the optimiser's model gave, so its size is roughly a lower limit. Stiff vibrations are the harmonic ones above 1300 cm⁻¹, of the atoms around the reacting bonds alone. A slab's gap and edges are those of the whole thin slab at its k-points, surface states and underside included, so they aren't the material's own. Those points omit Γ, so they can overstate even the slab's gap, and serve only to compare states. Where a molecule has no bound empty level, its LUMO is a state of its box. The dipole is the whole cell's, and is positive where its positive end is on top. Bader's charges are from VASP's smooth valence density, in basins that critic2 found, and in tests lay up to 0.23 e from those of our DFT code (about 6% of Si's, and 10% of H's). ", "in_order": [{"state": "the surface before the step", "is": "a minimum", "energy_eV": 0.0, "lengths_Å": {"H75–H73": 3.53, "As74–H75": 1.52, "P2–H73": 1.42}, "stiff_vibrations_per_cm": [2133, 2162, 2396], "bonded_neighbours_Å": {"P2": "H73 1.42, Ga4 2.33, Ga14 2.36, Ga5 2.44", "H73": "P2 1.42", "As74": "H75 1.52, H76 1.53, Ga5 2.44", "H75": "As74 1.52"}, "bader_charges_e": {"P2": -0.14, "H73": -0.42, "As74": 0.3, "H75": -0.26}, "gap_eV": {"r²SCAN+rVV10": 1.9, "HSE06-D3(BJ)": 2.37}, "band_edges_from_the_vacuum_eV": {"r²SCAN+rVV10": {"highest_filled": -5.77, "lowest_empty": -3.88}, "HSE06-D3(BJ)": {"highest_filled": -6.03, "lowest_empty": -3.66}}, "dipole_e_Å": -0.24}, {"state": "the path's start", "is": "a minimum", "energy_eV": 0.01, "lengths_Å": {"H75–H73": 3.33, "As74–H75": 1.53, "P2–H73": 1.42}}, {"state": "the saddle", "is": "a saddle", "energy_eV": 1.86, "lengths_Å": {"H75–H73": 0.89, "As74–H75": 1.88, "P2–H73": 1.98}, "angles_deg": {"As74–H75–H73": 127, "P2–H73–H75": 148}, "imaginary_wavenumber_per_cm": 327, "stiff_vibrations_per_cm": [2126, 2190], "bonded_neighbours_Å": {"P2": "Ga4 2.31, Ga5 2.39, Ga14 2.40", "H73": "H75 0.89", "As74": "H76 1.53, H75 1.88, Ga5 2.47", "H75": "H73 0.89, As74 1.88"}, "bader_charges_e": {"P2": -0.76, "H73": 0.12, "As74": 0.25, "H75": -0.14}, "gap_eV": {"r²SCAN+rVV10": 1.38, "HSE06-D3(BJ)": 1.86}, "dipole_e_Å": -0.12}, {"state": "the path's end", "is": "a minimum", "energy_eV": 0.72, "lengths_Å": {"H75–H73": 0.75, "As74–H75": 3.2, "P2–H73": 3.62}, "stiff_vibrations_per_cm": [2095, 4332], "bonded_neighbours_Å": {"P2": "Ga4 2.30, Ga14 2.38, Ga5 2.46", "H73": "H75 0.75", "As74": "H76 1.53, P9 2.39, Ga5 2.67", "H75": "H73 0.75"}, "bader_charges_e": {"P2": -0.76, "H73": 0.01, "As74": 0.17, "H75": -0.02}, "gap_eV": {"r²SCAN+rVV10": 1.73, "HSE06-D3(BJ)": 2.2}, "dipole_e_Å": -0.22, "other_bonds_since_the_reactants": "P9–As74 formed"}, {"state": "the surface after the step", "is": "a minimum", "stiff_vibrations_per_cm": [2094], "bonded_neighbours_Å": {"P2": "Ga4 2.29, Ga14 2.38, Ga5 2.46", "As74": "H76 1.53, P9 2.39, Ga5 2.67"}, "bader_charges_e": {"P2": -0.77, "As74": 0.16}, "gap_eV": {"r²SCAN+rVV10": 1.72, "HSE06-D3(BJ)": 2.19}, "band_edges_from_the_vacuum_eV": {"r²SCAN+rVV10": {"highest_filled": -5.65, "lowest_empty": -3.93}, "HSE06-D3(BJ)": {"highest_filled": -5.88, "lowest_empty": -3.69}}, "dipole_e_Å": -0.24, "other_bonds_since_the_reactants": "P9–As74 formed"}, {"state": "the leaving gas", "is": "a molecule of H₂", "lengths_Å": {"H75–H73": 0.74}, "stiff_vibrations_per_cm": [4381], "bonded_neighbours_Å": {"H73": "H75 0.74", "H75": "H73 0.74"}, "bader_charges_e": {"H73": 0.0, "H75": 0.0}, "homo_lumo_gap_eV": {"r²SCAN+rVV10": 10.85, "HSE06-D3(BJ)": 11.46}}]}, "structures": {"about": "Positions in Å of the reacting groups and the atoms that hold them, with the vacuum along +z. The slab is periodic in its plane, so two bonded atoms may be printed a cell apart. The minima and saddles are r²SCAN+rVV10's.", "the path's start": "P2 3.88 1.40 14.86; Ga4 1.77 2.35 14.53; Ga5 5.96 2.69 15.08; P9 7.69 6.58 15.16; Ga14 3.86 -0.09 13.01; H73 3.70 0.53 15.96; As74 5.78 3.98 17.15; H75 5.35 2.70 17.87; H76 7.24 3.69 17.46", "the saddle": "P2 3.97 1.40 15.09; Ga4 1.92 2.34 14.58; Ga5 5.96 2.69 14.79; P9 7.60 6.49 15.15; Ga14 3.87 -0.05 13.19; H73 4.49 2.07 16.89; As74 5.89 4.16 16.77; H75 4.83 2.73 17.37; H76 7.11 3.46 17.37", "the path's end": "P2 4.02 1.38 15.23; Ga4 2.01 2.30 14.61; Ga5 6.00 2.80 14.91; P9 7.53 6.52 14.95; Ga14 3.89 0.08 13.24; H73 6.18 2.01 18.07; As74 6.89 4.78 16.46; H75 5.67 2.49 18.33; H76 8.30 4.18 16.41"}, "notes_on_the_results": {"doubts": ["Another proposed path, which might be lower, came to nothing in DFT. It reacted in another way first."]}, "run_times": ["relaxations with the learned potential PET-MAD and D3(BJ) (76 atoms): 28 s on 8 vCPUs (Intel Xeon).", "search for the step's paths with the learned potential PET-MAD and D3(BJ) (76 atoms): 1,770 s on 16 vCPUs (AMD EPYC).", "r²SCAN+rVV10 relaxation in VASP, with the learned potential PET-MAD choosing the steps, 5 runs (74 to 76 atoms): 796 to 1,216 s each on 32 vCPUs (AMD EPYC, Intel Xeon).", "r²SCAN+rVV10 single point in VASP, after a rough start in RPBE, 10 runs (74 to 76 atoms): 357 to 4,419 s each on 32 vCPUs (AMD EPYC, Intel Xeon).", "r²SCAN+rVV10 search for saddles and their ends in VASP, with the learned potential PET-MAD choosing the steps (76 atoms): 33,200 s on 32 vCPUs (Intel Xeon).", "r²SCAN+rVV10 relaxation of a molecule in VASP, with the learned potential PET-MAD choosing the steps (2 atoms): 47 s on 8 vCPUs (AMD EPYC).", "r²SCAN+rVV10 single point of a molecule in VASP, after a rough start in RPBE (2 atoms): 70 s on 8 vCPUs (AMD EPYC).", "rev-vdW-DF2 single point of a molecule in VASP, after a rough start in RPBE (2 atoms): 27 s on 8 vCPUs (AMD EPYC).", "RPBE single point of a molecule in VASP, after a rough start in RPBE (2 atoms): 16 s on 8 vCPUs (AMD EPYC).", "HSE06-D3(BJ) single point of a molecule in VASP, after a rough start in RPBE (2 atoms): 21 s on 8 vCPUs (AMD EPYC).", "rev-vdW-DF2 single point in VASP, after a rough start in RPBE, 4 runs (74 to 76 atoms): 209 to 804 s each on 32 vCPUs (AMD EPYC, Intel Xeon).", "RPBE single point in VASP, after a rough start in RPBE, 4 runs (74 to 76 atoms): 209 to 795 s each on 32 vCPUs (AMD EPYC).", "HSE06-D3(BJ) single point in VASP, after a rough start in RPBE, 4 runs (74 to 76 atoms): 1,472 to 16,369 s each on 32 vCPUs (AMD EPYC).", "r²SCAN+rVV10 force constants by finite differences in VASP, 4 runs (74 to 76 atoms): 5,068 to 9,416 s each on 32 vCPUs (AMD EPYC, Intel Xeon).", "r²SCAN+rVV10 force constants by finite differences in VASP (2 atoms): 219 s on 8 vCPUs (AMD EPYC).", "search for the lowest product with the learned potential PET-MAD and D3(BJ) (76 atoms): 182 s on 16 vCPUs (AMD EPYC)."]}